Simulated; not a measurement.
{"formula": "Na4PbO4", "space_group": "P-1", "property": "point defect", "of": {"defect": "interstitial O"}, "method": {"name": "r²SCAN supercell at one k-point, searched from several starting structures in PBEsol, relaxed in VASP, given its energies by single points in our DFT code, corrected for its size, and set against HSE06's band edges", "program": "VASP 6.6.1 for the supercells' structures, with our DFT code for their energies, our DFT code for the band edges and the permittivity, and pydefect 0.10.1 for the correction", "known_error": "This sort of defect wasn't checked systematically, but donors' levels deeper than 0.1 eV were 0.4 eV from measured ones on average, and anion vacancies' 0.6 eV; formation energies were 0.5 eV off for Schottky and Frenkel pairs, nearly all in halides, and a like calculation of neutral oxygen vacancies was 0.8 eV off. All those tests but the oxygen vacancies' had VASP's energies for the supercells, and not our DFT code's. The cells weren't relaxed again in our DFT code, which would usually change the energies only slightly. A capture's relaxation and emission peak are more sensitive to that."}, "notes": ["Charges from +2 to −2 were calculated, in a supercell of 54 atoms whose images lie 9.8 Å apart. There, at one mean-value k-point, away from Γ, VASP relaxed 17 defect structures with PBEsol, and then, with r²SCAN, the best at each charge that the defect held. A relaxation stops, often at its first step in the second functional, once it is predicted to gain under 4 meV more in the first or 8 meV in the second, and that gain is counted. One that runs out of steps may have up to 50 meV left. The size correction (after Kumagai and Oba) uses a static permittivity of 6.7 to 8.5 by axis.", "O₂ is taken as no richer than at 1000 K and 1 bar, and all else is at 0 K.", "Each charge's spin was chosen at a k-point that splits degenerate levels, and in PBEsol unless another came close there, so a higher one may be the true one. Only its likeliest places were calculated, so a lower one may have been missed. Only the nearest neighbours are listed, so longer bonds may be left out. In such a compound of Pb, HSE06's gap may be too wide as well as too narrow, and the levels' depths err with it. The edges' error also passes into the formation energies of charged states, and of those with a shallow or localised carrier.", "The remaining notes are on the crystal's structure and ground state.", "The gap in r²SCAN is typically 20 to 30% too narrow, by our tests."], "caution": "The crystal's structure or ground state is in some doubt; see the notes after the results.", "structure": {"cell": {"a": 5.931, "b": 5.936, "c": 8.965, "alpha": 70.93, "beta": 82.49, "gamma": 68.76}, "sites": [["Na", "2i", 0.2214, 0.1121, 0.2054], ["Na", "2i", 0.2357, 0.9808, 0.5677], ["Na", "2i", 0.2461, 0.564, 0.4086], ["Na", "2i", 0.2518, 0.7481, 0.9949], ["Pb", "2i", 0.225, 0.3389, 0.7709], ["O", "2i", 0.0107, 0.1155, 0.8041], ["O", "2i", 0.0147, 0.685, 0.6225], ["O", "2i", 0.3419, 0.348, 0.9734], ["O", "2i", 0.4915, 0.1996, 0.6146]], "relaxed_in": "r²SCAN", "starting_structure": "a calculated one from the Materials Project"}, "values": {"host_band_gap_eV": 2.81, "stable_charges": [1, 0, -1], "transition_levels": [{"charges": "+1/0", "above_valence_band_eV": 1.38, "below_conduction_band_eV": 1.44}, {"charges": "0/-1", "above_valence_band_eV": 1.98, "below_conduction_band_eV": 0.83}], "formation_energy_with_fermi_level_at_valence_band_top_eV": {"+2": 0.64, "+1": 0.46, "0": 1.84, "-1": 3.82, "-2": 6.66}, "formation_energy_with_fermi_level_in_mid_gap_eV": 1.84, "growth_for_these_energies": {"favours_the_defect": "most", "chemical_potentials_from_elements_at_0_K_eV": {"O": -1.1}, "in_equilibrium_with": ["the phases into which the crystal would decompose, in its place", "O₂ gas at 1000 K and 1 bar"]}, "opposite_growth": {"chemical_potentials_from_elements_at_0_K_eV": {"O": -1.71}, "in_equilibrium_with": ["the phases into which the crystal would decompose, in its place", "solid Na₂PbO₃ from the Materials Project", "solid Na₆PbO₅ from the Materials Project", "solid Na₆Pb₂O₅ (structure by analogy)"], "adds_to_formation_energy_eV": 0.61}, "unpaired_electrons": {"+1": 1, "0": 0, "-1": 1}, "capture_of_a_carrier": {"charge_before": 1, "captures": "electron", "zero_phonon_line_eV": 1.44, "relaxation_energy_eV": null, "mean_phonon_energy_meV": null, "huang_rhys_factor": null, "classical_barrier_to_nonradiative_capture_eV": null, "emission_peak_if_radiative_eV": null, "emission_width_at_300_K_eV": null}}, "ground_state": {"method": "r²SCAN", "program": "our DFT code", "energy_above_hull_meV_per_atom": 22, "magnetic_order": "none"}, "notes_on_the_results": {"notes": ["Aligned by the mean electrostatic potential, HSE06's valence-band top lies 0.70 eV below r²SCAN's, and its conduction-band bottom 0.30 eV above r²SCAN's, whose gap is 1.82 eV with the supercell's settings. These values leave out spin–orbit coupling, which hardly changes the ground state's gap. Unless it is said below, a deep level stays put while those edges move, so its depth changes by that edge's shift.", "The formation energies and levels are from single points in our DFT code with r²SCAN, at the same k-point, on the structures that VASP relaxed: the perfect cell's and the defect's at charges of +2, +1, 0, −1 and −2. The elements' energies are our DFT code's too, as the chemical potentials are. The structures, the spins, the orbitals that decide which states count and the relaxation that follows a capture are VASP's. So are r²SCAN's own gap and band edges above.", "At a charge of −1, with one unpaired electron and 92% of the atoms' spin on two O, it has 5 Na at 2.28 to 2.76 Å, 1 Pb at 2.28 Å and 1 O at 2.38 Å. At a charge of 0, it has 1 O at 1.57 Å. At a charge of +1, with one unpaired electron and 90% of the atoms' spin on two O, it has 1 O at 1.36 Å, and one Pb atom has moved 1.0 Å away from it.", "At a charge of +2 it or the atoms near it can rearrange, but the best such structure that was found misses being stable by 0.17 eV where it comes nearest: it has 2 O at 1.47 Å, and one Na atom has moved 0.7 Å away from it.", "These energies put the crystal 22 meV per atom above its competing phases of other formulas, which is within the functional's error, so it is taken as level with them, which narrows the chemical potentials' range or fixes them. From its element at 0 K, whatever else that would form, it costs 1.10 eV less.", "At a charge of +1 the defect can capture an electron from the conduction-band bottom, which frees 1.44 eV. The energy that the atoms then give to phonons is uncertain, since before they move the captured carrier may lie partly in a band, so it isn't given, and nor is what follows from it. Any error in HSE06's gap passes into these energies.", "The remaining notes are on the crystal's structure and ground state.", "Learned potentials relaxed some other structures of this formula and put them higher, and DFT didn't calculate them, so one may still be lower."]}, "run_times": {"this_property": ["Our DFT code, r²SCAN single point (18 atoms, 32 k-points): 19 s on 4 vCPUs (AMD EPYC).", "Our DFT code, HSE06 single point (18 atoms, 32 k-points): 1.8 min on 16 vCPUs (AMD EPYC).", "Our DFT code, r²SCAN single point with band energies (18 atoms, 75 k-points, bands at 4 k-points): 8 s on 16 vCPUs (AMD EPYC).", "Our DFT code, r²SCAN DFPT Γ-point phonons, permittivity and Born charges with their ground state (18 atoms, 60 k-points, further k-points of its own for the field's response): 94 s on 16 vCPUs (AMD EPYC).", "pydefect, finite-size charge corrections, 17 runs: 2 to 4 s each on 4 vCPUs, summing to 39 s.", "Our DFT code, r²SCAN single point, 6 runs (1 k-point): from 16 s (54 atoms) to 84 s (55 atoms, spin-polarised, charged cell) on 4 vCPUs (Intel Xeon), summing to 4.6 min.", "Its runs, timed or not, include those on the perfect crystal, and any on an element, but not those behind its hull of competing phases."]}}